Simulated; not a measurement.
{"formula": "BaWO4", "space_group": "Cmcm", "property": "Seebeck coefficient against doping and temperature", "of": {"carriers": "electrons"}, "method": {"name": "Boltzmann equation at a constant relaxation time, on HSE06's bands with spin–orbit coupling, as our own script fitted them to its levels and r²SCAN's", "program": "The DFT code and BoltzTraP2 26.3.1", "known_error": "In our only tests with gaps over 1 eV in r²SCAN, on three oxides and TiCoSb, whose gaps reach 2.2 eV, it fell short of all 14 measured coefficients, typically by a third."}, "notes": ["BoltzTraP2 interpolated the bands from 247 k-points that symmetry leaves distinct, and misses further points near the edges by about 1 meV.", "Each mass is that of one parabolic band with as many electrons and the same conductivity or Seebeck coefficient.", "The values without an axis are for grains of all orientations side by side.", "While one sign of carrier conducts, the coefficient depends on how the relaxation time changes with energy, and not on its length. The second set of values has scattering in proportion to the density of states, which in doped crystals missed measurements by more, nearly always falling short, and sometimes had the wrong sign.", "Doping only moves the Fermi level in the static crystal's bands, which is crude at 10²¹ per cm³. Phonon drag and polarons are left out, and whether the crystal can be so doped or so heated isn't calculated.", "The remaining notes are on the crystal's structure and ground state.", "The gap in r²SCAN is typically 20 to 30% too narrow, by our tests."], "caution": "Some of these results are doubtful; see the notes after them.", "structure": {"cell": {"a": 3.955, "b": 14.457, "c": 5.939}, "sites": [["Ba", "4c", 0, 0.3605, 0.25], ["W", "4c", 0, 0.0953, 0.25], ["O", "4a", 0, 0, 0], ["O", "4c", 0, 0.5821, 0.25], ["O", "8f", 0, 0.1815, 0.0312]], "relaxed_in": "r²SCAN", "starting_structure": "a calculated one from the Materials Project"}, "values": {"net_doping_per_cm3": [1e+18, 1e+19, 1e+20, 1e+21], "seebeck_coefficient_microvolt_per_K": {"300 K": [-454, -261, -104, -62], "600 K": [-577, -381, -206, -105], "900 K": [-668, -470, -284, -141]}, "seebeck_coefficient_with_scattering_by_density_of_states_microvolt_per_K": {"300 K": [-392, -202, -48, -9], "600 K": [-487, -291, -109, -18], "900 K": [-556, -358, -170, -47]}, "seebeck_coefficient_by_axis_microvolt_per_K": {"a": {"300 K": [-458, -265, -109, -70], "600 K": [-588, -392, -218, -119], "900 K": [-686, -489, -303, -160]}, "b": {"300 K": [-452, -258, -102, -54], "600 K": [-570, -374, -199, -84], "900 K": [-648, -451, -263, -107]}, "c": {"300 K": [-447, -254, -94, -50], "600 K": [-558, -362, -185, -82], "900 K": [-638, -440, -253, -109]}}, "conductivity_over_relaxation_time_1e18_per_ohm_m_s": {"300 K": [0.037, 0.37, 3.2, 19], "600 K": [0.03, 0.29, 2.7, 18], "900 K": [0.023, 0.23, 2.2, 17]}, "conductivity_over_relaxation_time_by_axis_1e18_per_ohm_m_s": {"a": {"300 K": [0.056, 0.55, 5.0, 33], "600 K": [0.047, 0.47, 4.3, 33], "900 K": [0.04, 0.4, 3.8, 33]}, "b": {"300 K": [0.029, 0.28, 2.4, 14], "600 K": [0.022, 0.22, 2.0, 12], "900 K": [0.017, 0.17, 1.6, 11]}, "c": {"300 K": [0.027, 0.27, 2.2, 10], "600 K": [0.02, 0.19, 1.7, 9.2], "900 K": [0.014, 0.14, 1.3, 8.1]}}, "fermi_level_above_the_conduction_band_bottom_eV": {"300 K": [-0.07, -0.01, 0.09, 0.26], "600 K": [-0.21, -0.09, 0.05, 0.25], "900 K": [-0.39, -0.21, -0.02, 0.22]}, "conductivity_mass_in_electron_masses": {"300 K": [0.76, 0.77, 0.87, 1.5], "600 K": [0.95, 0.96, 1.1, 1.5], "900 K": [1.2, 1.2, 1.3, 1.6]}, "seebeck_mass_in_electron_masses": {"300 K": [0.74, 0.74, 0.81, 2.1], "600 K": [0.95, 0.97, 1.1, 1.9], "900 K": [1.3, 1.3, 1.4, 1.9]}, "highest_power_factor_over_relaxation_time_1e10_W_per_m_K2_s": {"300 K": 7.5, "600 K": 20, "900 K": 34}, "doping_at_that_power_factor_per_cm3": {"300 K": 9e+20, "600 K": 1e+21, "900 K": 1e+21}, "seebeck_coefficient_at_that_power_factor_microvolt_per_K": {"300 K": -65, "600 K": -105, "900 K": -141}, "with_a_coefficient_of_at_least_100_microvolt_per_K": {"highest_power_factor_over_relaxation_time_1e10_W_per_m_K2_s": {"300 K": 3.5}, "doping_at_that_power_factor_per_cm3": {"300 K": 6e+19}, "seebeck_coefficient_at_that_power_factor_microvolt_per_K": {"300 K": -128}}, "gap_of_these_bands_eV": 3.43}, "ground_state": {"method": "r²SCAN", "program": "dft", "energy_above_hull_meV_per_atom": 109, "magnetic_order": "none"}, "notes_on_the_results": {"notes": ["The bands are r²SCAN's, corrected by a fit to HSE06's own levels at 42 k-points. Near the edges the fit misses a point that is left out of it by about 3 meV, on average.", "The bands have a gap of 3.43 eV, against a gap of 2.47 eV in r²SCAN with spin–orbit coupling.", "Within 0.3 eV of their bottom, the conduction bands have minima at Γ (one valley) and at the zone-boundary point k = (0, 1, 0.5) (one valley, 0.25 eV higher). Here k is in the reciprocal axes of the conventional cell. Valleys with a barrier of under 15 meV between them count as one.", "The highest power factor is sought among the dopings of 10¹⁷ to 10²¹ per cm³ that give the coefficient the carriers' own sign, and leave the Fermi level within 0.5 eV of the gap. At 600 and 900 K it is still rising at one of those limits. At 300 K its coefficient is under 100 μV/K in size, so the carriers' own conduction of heat would leave a poor thermoelectric.", "The remaining notes are on the crystal's structure and ground state.", "The crystal lies 109 meV per atom above another structure of this formula, one from the Materials Project in space group I4_1/a."]}, "run_times": {"this_property": ["r²SCAN+SOC single point with band energies, 5 runs (12 atoms, 48 k-points): from 13 s (bands at 51 k-points) to 36 s (bands at 104 k-points) on 16 vCPUs, summing to 1.7 min.", "Gaussian-process model of a hybrid's correction to the bands, 3 runs: 1 to 2 s each on 4 vCPUs (Intel Xeon), summing to 4 s.", "HSE06+SOC single point with band energies, 2 runs (12 atoms, 36 k-points, light settings): 63 s (bands at 12 k-points) and 1.8 min (bands at 18 k-points) on 16 vCPUs (Intel Xeon).", "BoltzTraP2, band interpolation and Boltzmann transport (12 atoms, 11 bands, 247 irreducible k-points): 5 s on 4 vCPUs (Intel Xeon).", "BoltzTraP2, band interpolation and search for valleys (12 atoms, 11 bands, 247 irreducible k-points): 3 s on 4 vCPUs (Intel Xeon).", "Together these used 73 vCPU-minutes."]}}